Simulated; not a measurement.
{"formula": "NbVO5", "space_group": "Pnma", "property": "dielectric response", "method": {"name": "r²SCAN perturbation theory, at 0 K", "program": "dft", "known_error": "In our tests against measurements, in r²SCAN, electronic permittivities under 5, in transition metals' compounds, were typically 10% off (4 crystals)."}, "notes": ["The indices and the reflectance, at normal incidence, hold well below the gap and above the vibrations, and the polarisability is by Clausius and Mossotti's relation. A single permittivity is a mean over directions, and the single index and the reflectance follow from the mean electronic permittivity. The principal indices are listed lowest first, and the birefringence is their spread.", "Tensors have x along a and y in the plane of a and b, and a Born tensor is that of the atom at its site's listed position, with a row for each direction of the field. An element's sites are numbered in the structure's order.", "The listed frequencies are harmonic, at Γ and transverse, with each degenerate set given once, and a negative one is imaginary. Stability away from Γ wasn't calculated.", "The remaining notes are on the crystal's structure and ground state.", "In our tests on thirteen oxides of pentavalent V, the gap in r²SCAN was from 13% narrower than the measured one to 30% wider, and more often wider."], "values": {"static_permittivity": null, "electronic_permittivity": 4.83, "ionic_permittivity": null, "refractive_index": 2.2, "principal_refractive_indices": [2.179, 2.19, 2.222], "birefringence": 0.043, "reflectance_below_the_gap": 0.14, "electronic_polarisability_Å3_per_formula_unit": 15.5, "static_permittivity_tensor": null, "electronic_permittivity_tensor": [[4.94, 0, 0], [0, 4.8, 0], [0, 0, 4.75]], "born_charges_e": [{"site": "Nb", "mean": 9.7, "tensor": [[9.44, 0, -0.35], [0, 10.1, 0], [0.04, 0, 9.57]]}, {"site": "V", "mean": 5.31, "tensor": [[5.84, 0, 0.24], [0, 4.95, 0], [-0.56, 0, 5.16]]}, {"site": "O1", "mean": -3.65, "tensor": [[-2.19, -1.88, -1.44], [-1.86, -5.15, -2.93], [-1.5, -2.95, -3.6]]}, {"site": "O2", "mean": -3.15, "tensor": [[-6.97, 0, 2.15], [0, -0.82, 0], [2.17, 0, -1.65]]}, {"site": "O3", "mean": -2.8, "tensor": [[-3.56, 0, -2.96], [0, -0.82, 0], [-2.87, 0, -4.02]]}, {"site": "O4", "mean": -2.71, "tensor": [[-1.27, -1.06, -0.76], [-1.24, -4.13, -2.54], [-0.95, -2.48, -2.73]]}], "infrared_active_frequencies_cm-1": [-27, 52, 76, 151, 153, 169, 175, 181, 192, 215, 233, 260, 260, 262, 285, 307, 312, 318, 366, 377, 381, 397, 406, 413, 431, 522, 636, 643, 697, 710, 762, 959, 972, 1038, 1046], "permittivity_that_each_adds": null, "other_optical_frequencies_cm-1": [-39, 22, 62, 68, 77, 85, 88, 107, 123, 133, 146, 162, 181, 200, 213, 219, 242, 257, 268, 299, 300, 302, 314, 320, 332, 333, 348, 354, 355, 359, 368, 370, 378, 383, 390, 427, 523, 692, 742, 755, 767, 777, 779, 956, 1003, 1029], "highest_polar_longitudinal_frequency_cm-1": 1048}, "structure": {"cell": {"a": 11.902, "b": 5.557, "c": 6.981}, "sites": [["Nb", "4c", 0.0588, 0.25, 0.1564], ["V", "4c", 0.346, 0.25, 0.9706], ["O", "4a", 0, 0, 0], ["O", "4c", 0.2045, 0.25, 0.0285], ["O", "4c", 0.4233, 0.25, 0.1776], ["O", "8d", 0.1237, 0.5011, 0.3426]], "relaxed_in": "r²SCAN", "starting_structure": "a calculated one from the Materials Cloud three-dimensional crystals database, as copied in the data set Massive Atomic Diversity"}, "ground_state": {"method": "r²SCAN", "program": "dft", "energy_above_hull_meV_per_atom": 0, "magnetic_order": "none"}, "notes_on_the_results": {"notes": ["The static permittivity is too unsure to count as a result. A vibration at Γ is imaginary, at 39i cm⁻¹, so in r²SCAN the crystal would distort, unless zero-point motion or heat holds it. The ions' response holds only at a minimum. Moving the atoms along the vibration at 39i cm⁻¹ would lower the space group to P2_12_12_1. From the electrons and the real vibrations alone, the static permittivity would be 37.7 along a, 315 along b and 42.5 along c, with a mean of 132.", "The lowest optical vibration's kinetic energy is 51% O and 43% Nb, and the highest one's 88% O and 11% V.", "By site, the lowest vibration's kinetic energy is 43% Nb, 32% O1 and 20% O4.", "The structure's symmetry forbids piezoelectricity."]}, "run_times": {"this_property": ["r²SCAN DFPT Γ-point phonons, permittivity and Born charges with their ground state (28 atoms, 36 k-points, 144-point k-mesh for the field's response in a reduced basis): 11 min on 16 vCPUs (AMD EPYC)."]}}